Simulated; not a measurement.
{"formula": "Mg2TcGa3", "space_group": "R-3m", "property": "plasma frequency and Fermi velocity", "method": {"name": "r²SCAN", "program": "The DFT code and BoltzTraP2 26.3.1", "known_error": "In our tests on 28 metals, its plasma frequencies missed the measured ones by 13% in the median and were mostly too high, most of all in the magnets Fe and FeSn, at 1.7 and 2.6 times the measured."}, "notes": ["BoltzTraP2 interpolated the bands from 231 irreducible k-points. The sums over the Fermi surface are at 300 K, without spin–orbit coupling. The plasma frequency is Drude's, unscreened. All electrons are taken to have one mean free path λ, which isn't calculated. Correlations that make electrons heavier are left out.", "These are the figures of the magnetic order that is given, and can change much with that order."], "caution": "The crystal's structure or ground state is in some doubt; see the notes after the results.", "values": {"plasma_frequency_eV": 4.08, "rms_fermi_velocity_1e5_m_per_s": 5.63, "resistivity_times_mean_free_path_1e-16_ohm_m2": 18.5, "lowest_plasma_frequency_eV": 3.79, "highest_plasma_frequency_eV": 4.62, "resistivity_times_mean_free_path_along_best_axis_1e-16_ohm_m2": 13.1, "resistivity_times_mean_free_path_along_worst_axis_1e-16_ohm_m2": 23.4, "spin_polarisation_of_current_percent": -13}, "structure": {"cell": {"a": 5.296, "c": 12.406}, "sites": [["Mg", "6c", 0, 0, 0.3678], ["Tc", "3a", 0, 0, 0], ["Ga", "9d", 0.5, 0, 0.5]], "relaxed_in": "r²SCAN", "starting_structure": "a calculated one from the Alexandria database"}, "ground_state": {"method": "r²SCAN", "program": "dft", "energy_above_hull_meV_per_atom": 19, "magnetic_order": "ferromagnetic", "kind_of_order_is_decided_in_this_method": false}, "notes_on_the_results": {"notes": ["The plasma frequency is 3.79 eV in the ab plane and 4.62 along c, with a root mean square of 4.08.", "The resistivity times λ is 23.4 × 10⁻¹⁶ Ω m² in the ab plane and 13.1 along c, with a harmonic mean of 18.5.", "The mean plasma frequency is 2.69 eV for the majority spin and 3.07 eV for the minority spin, which add in squares. In these sums the two spins have 0.20 and 0.13 states per eV and atom, with root-mean-square velocities of 4.78 and 6.72 × 10⁵ m/s. With one relaxation time, the current's spin polarisation is 13%, in favour of the minority spin.", "The remaining notes are on the crystal's structure and ground state.", "The crystal lies 19 meV per atom above another structure of this formula, one built by analogy with a form of Mg₂MnGa₃, in space group Cmcm.", "The magnetic order is undecided, since the lowest states are too close to rank with confidence. DFT often gives a metal weak moments that the real one lacks, so this one's may not be real."]}, "run_times": {"this_property": ["r²SCAN single point with band energies, 3 runs (6 atoms, 1,024 k-points, spin-polarised): from 18 s (bands at 231 k-points) to 29 s (bands at 85 k-points) on 16 vCPUs (Intel Xeon), summing to 71 s.", "BoltzTraP2, band interpolation and Boltzmann transport, 2 runs (6 atoms, 7 bands): 17 s (231 irreducible k-points) and 18 s (85 irreducible k-points) on 4 vCPUs (Intel Xeon).", "Together these used 21 vCPU-minutes."]}}